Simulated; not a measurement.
{"formula": "Na3Cr2PaTe6", "space_group": "C2/m", "property": "orbital make-up of the electronic states", "method": {"name": "r²SCAN+rVV10, with Löwdin's projections of the states", "program": "our DFT code", "known_error": "In our tests on 61 crystals, our DFT code and VASP agreed within 0.05 eV on a centre and 1 point on a share nine times in ten, but another choice of orbitals often changes a share by 10 to 60% of itself, and typically moves a centre by 0.1 eV, or by 0.3 for an early metal's d and 0.7 for a metal's p."}, "notes": ["Our DFT code projects the states on free atoms' orbitals, made orthogonal by Löwdin's method, and our own script averages over energy, so counts and shares are approximate.", "A shell's centre is the mean energy of the middle 80% of its filled states, over all its element's atoms, and its marks are the means around their 10% and 90% points. Its count includes its share of the bonds, so a formally empty shell has one too.", "Energies are from the Fermi level, and states are counted down to −12 eV, or −17 for Cr 3d, Pa 6d, Te 5s and Te 5p. A shell may have gaps between its marks, so its centre is a mean and needn't be a level. Weight in a distant band can pull a mark far out, and the centre too.", "In reality the 5f states of Pa are much changed by spin–orbit coupling and by correlation, which are left out, so their figures are only a rough guide.", "Densities of states are of both spins, and are converged to about 5%, except beside narrow peaks and in dips. Those at the Fermi level are averaged over about 0.1 eV, so beside a steep edge they take in its tail.", "The rest of the states lies in shells that aren't named, such as most elements' outer s, or in no orbital, as between the atoms. Most metals' empty p shells aren't projected on, so their neighbours' counts and shares take in part of that weight.", "The d shell of Pa is wide enough to take in part of the neighbours' states, so its weight in the filled states and at the Fermi level can be too high.", "These states are calculated without spin–orbit coupling, which would split Te 5p.", "The remaining notes are on the crystal's structure and ground state.", "Few compounds of Pa have been made, so a missing competing phase is likelier than usual.", "A partly filled 5f shell has several states in r²SCAN, and a calculation can end in one that is up to 0.1 eV per atom above the lowest, with another gap and another ranking of the magnetic orders. In our tests, r²SCAN's volumes for metals with moments on uranium, plutonium or americium ran from 6% too small to 15% too large.", "The ground state's moments on protactinium are the spins alone, without the orbital moments that spin–orbit coupling brings. The real moments on protactinium, and their order, may be quite different, and in many such metals they vanish.", "DFT can miss strong correlation in the 5f bands of protactinium, so the real states at the Fermi level may be quite different.", "r²SCAN+rVV10 can give a metal moments that are too large, or that the real one lacks, and can choose the wrong order.", "r²SCAN puts the magnetic metals Cr, Fe and Co too low in energy beside many of their compounds, so this crystal's energy above the hull may be too high."], "caution": "The crystal's structure or ground state is in some doubt; see the notes after the results.", "values": {"filled_shells": {"Cr 3d": {"electrons_per_atom": 4.8, "centre_eV": -2.29, "lower_mark_eV": -3.8, "upper_mark_eV": -1.1}, "Pa 6d": {"electrons_per_atom": 2.7, "centre_eV": null, "lower_mark_eV": null, "upper_mark_eV": -2.1}, "Pa 5f": {"electrons_per_atom": 1.9, "centre_eV": -1.21, "lower_mark_eV": -3.2, "upper_mark_eV": -0.1}, "Te 5s": {"electrons_per_atom": 1.7, "centre_eV": -11.38, "lower_mark_eV": -11.9, "upper_mark_eV": -9.9}, "Te 5p": {"electrons_per_atom": 4.7, "centre_eV": -3.0, "lower_mark_eV": -4.5, "upper_mark_eV": -1.6}}, "states_at_the_fermi_level_per_eV_per_atom": 0.3, "mean_states_per_eV_per_atom_in_ranges_from_the_fermi_level": {"−1.5 to 0 eV": 0.25, "−0.3 to 0 eV": 0.45, "0 to 0.3 eV": 0.29, "0 to 1.5 eV": 0.94}, "shares_at_the_fermi_level_percent": {"Pa 5f": 41, "Cr 3d": 28, "Te 5p": 23, "Pa 6d": 2, "Te 5s": 2, "the rest": 3}, "states_at_the_fermi_level_per_eV_per_atom_of_its_element": {"Cr 3d": 0.51, "Pa 6d": 0.082, "Pa 5f": 1.48, "Te 5s": 0.01, "Te 5p": 0.14}}, "structure": {"cell": {"a": 7.254, "b": 12.531, "c": 7.815, "beta": 108.01}, "sites": [["Na", "2a", 0, 0, 0], ["Na", "4g", 0, 0.3408, 0], ["Cr", "4h", 0, 0.1677, 0.5], ["Pa", "2d", 0, 0.5, 0.5], ["Te", "4i", 0.2201, 0, 0.7179], ["Te", "8j", 0.2494, 0.3241, 0.7215]], "relaxed_in": "r²SCAN+rVV10", "starting_structure": "a calculated one from the Alexandria database"}, "ground_state": {"method": "r²SCAN+rVV10", "program": "our DFT code", "energy_above_hull_meV_per_atom": 40, "magnetic_order": "ferromagnetic", "kind_of_order_is_decided_in_this_method": false}, "notes_on_the_results": {"notes": ["Part of Pa 6d lies far down, among the s bands, which pull its lower mark down to −11.5 eV, and can pull its centre too, which comes out at −4.37 eV, so neither is given as a value.", "Within 1.5 eV of the Fermi level the density of states, per eV and atom and averaged over about 0.1 eV, is highest (1.72) at +1.20 eV. It stays above half of that from +0.58 to +1.48 eV. Unaveraged, it is under 0.002, as in a gap or a very light band, from about −1.03 to −0.43 eV.", "The remaining notes are on the crystal's structure and ground state.", "The magnetic order is undecided, since the lowest states are too close to rank with confidence."]}, "run_times": {"this_property": ["Our DFT code, r²SCAN+rVV10 single point with density of states (12 atoms, 180 k-points, 1,089-point k-mesh for the density of states, spin-polarised): 3.9 min on 16 vCPUs (Intel Xeon)."]}}